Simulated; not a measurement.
{"formula": "CaGeF6", "space_group": "R-3", "property": "band gap under pressure", "method": {"name": "r²SCAN, from cells of slightly less and more volume with the shape and atoms relaxed, at 0 K", "program": "dft", "known_error": "In our tests of r²SCAN on nine mostly stiff crystals without moments, the gap's dE/d ln V was on average 1.0 eV from the measured one and its dE/dP 7 meV per GPa, though a soft crystal's error per GPa can be many times that."}, "notes": ["The remaining notes are on the crystal's structure and ground state.", "The gap of a halide in r²SCAN is typically 25 to 35% too narrow, by our tests."], "caution": "Some of these results are doubtful; see the notes after them.", "structure": {"cell": {"a": 5.294, "c": 14.167}, "sites": [["Ca", "3a", 0, 0, 0], ["Ge", "3b", 0, 0, 0.5], ["F", "18f", 0.0712, 0.3766, 0.0931]], "relaxed_in": "r²SCAN", "starting_structure": "a calculated one from the Open Quantum Materials Database"}, "values": {"gap_slope_with_pressure_meV_per_GPa": -4.1, "gap_slope_with_log_volume_eV": 0.04, "least_direct_gap_slope_with_log_volume_eV": -1.27, "hydrostatic_bulk_modulus_GPa": 8.8}, "ground_state": {"method": "r²SCAN", "program": "dft", "energy_above_hull_meV_per_atom": 0, "band_gap_eV": 7.48, "magnetic_order": "none"}, "notes_on_the_results": {"notes": ["With 2% less and more volume (steps of 0.02 in ln V), and the shape and atoms relaxed, the pressure changes by +0.19 and −0.16 GPa, which is a bulk modulus of 8.8 GPa. Each 1% of volume changes a by 0.56% and c by −0.12%.", "The r²SCAN gap changes by −1 meV when squeezed and by +1 meV when stretched, so dE/d ln V is 0.04 eV and dE/dP is −4.1 meV per GPa.", "The least direct gap changes by +24 meV when squeezed and by −26 meV when stretched, so its dE/d ln V is −1.27 eV and its dE/dP is 145.3 meV per GPa.", "A slope of under 1 eV in the volume is within the method's error, so even its sign is unsure."]}, "run_times": {"this_property": ["r²SCAN relaxation in a fixed cell, 5 runs (8 atoms, 7×7×7 k-mesh): from 7 s (2 steps) to 15 s (3 steps) on 16 vCPUs (Intel Xeon), summing to 50 s.", "r²SCAN single point with band energies, 3 runs (8 atoms, 98 k-points, bands at 51 k-points): 11 to 13 s each on 4 vCPUs (Intel Xeon), summing to 36 s.", "Together these used 16 vCPU-minutes."]}}